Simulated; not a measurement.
{"material": "amorphous SiO₂/largely crystalline HfO₂ with an oxide layer of 75% Ga and 25% Pr", "family": "dipole layers between amorphous silica and largely crystalline hafnia", "design": {"dopant": "Ga", "codopant": "Pr", "share": 25}, "added_cations_1e14_per_cm2": {"Ga": 5.44, "Pr": 1.81}, "method": "Learned potentials made this structure. NEP89 quenched the two films, and PET-MAD relaxed them, and then, with every mass set to 25 u, melted the middle of the stack at 5000 K, held it at 3200 K for 4.5 ps, cooled it to 1400 K in 9 ps and then to 100 K, and relaxed it. r²SCAN in our DFT code at 500 eV (PAW, Γ point, dipole correction) then relaxed it for up to 12 steps, towards 0.12 eV/Å. Atoms tagged 0 stayed where the potentials put them, and those tagged 2 moved as one body. The undoped stacks' and crystalline oxides' values were calculated beforehand in our DFT code, with the same PAW files. A threshold shift is the vacuum step of a blank, which is the same stack with a layer of HfO₂, less this stack's. The learned potential is poor for open 4f shells, so it melted La in place of Pr, and only the DFT relaxation tells the two apart. There Pr is trivalent, with its 4f electrons held in the core, so their levels are left out of the gap.", "check_against_measurements": "This method missed its check: for six elements, differences between mean shifts were 0.32 V off, where 0.25 was allowed and predicting no change gives 0.44. That supports a large change's direction, and not its size. The other quantities are unchecked. No measured shift was compared for Ga. No measured shift was compared for Pr.", "limits": "There is no silicon channel, gate metal or fixed charge, and the layer was put at the interface by hand. The potentials have no explicit long-range electrostatics. PET-MAD's energies favour large dipoles more than r²SCAN's do, so it probably exaggerates differences between layers. The slab's free faces can set its gap. The melt's height is fixed by an assumed volume for each oxide, which the added thickness mostly repeats.", "note": "This is one small glass. Its step scatters from glass to glass by 0.6 to 1.2 V, depending on the layer, so only the mean of many is a prediction. A state's shares are as our DFT code divides it among the atoms, and another division would give other shares.", "caution": "Some of these results are doubtful; see the notes after them.", "zero_of_the_shifts": "The blank only adds HfO₂ to HfO₂, which should shift nothing, yet its vacuum step lies 0.26 ± 0.05 V from that of the stack with no layer, for an unknown cause. So the zero of these shifts is unsure by about that much, and those from the blank were mostly more negative than the measured ones. This layer's mean shift is negative from the blank and positive from the stack with no layer, so the calculation doesn't show which way it moves a threshold.", "threshold_shift_of_all_cells_V": {"mean": -0.034, "standard_error": 0.068, "cells": 127, "mean_from_the_stack_with_no_layer": 0.227}, "r2SCAN": {"vacuum_step_hafnia_less_silica_eV": -0.618, "slab_gap_eV": 3.995, "highest_filled_state_shares": {"Si": 0.0, "O": 0.95, "Hf": 0.05, "Ga": 0.0, "Pr": 0.0}, "lowest_empty_state_shares": {"Si": 0.05, "O": 0.59, "Hf": 0.05, "Ga": 0.27, "Pr": 0.05}, "threshold_shift_V": -0.861, "largest_force_left_eV_per_angstrom": 0.028, "dopants": {"Ga": {"effective_coordination_number": 3.83, "oxygen_bond_angstrom": 1.849, "share_of_its_oxygens_on_Si": 0.37, "share_of_its_oxygens_on_Hf": 0.42}, "Pr": {"effective_coordination_number": 4.95, "oxygen_bond_angstrom": 2.376, "share_of_its_oxygens_on_Si": 0.2, "share_of_its_oxygens_on_Hf": 0.5}}, "Si_O_Si_bridges": 45, "oxygens_on_one_Si": 6, "O_O_bonds": 0}, "structure_from_the_learned_potentials": {"cell_angstrom": [10.5, 10.5, 29.0], "elements": "Si O Si O O O O O O Si O O Si O O O Si O O O Si O O O Si O O O O O Si O Si Si Si Si Si Si O O O O O Si Si O O O Si O O Si O Si Si O O Si O Si O O O O Si O O O O O Si O O Hf O O O O O O O O Hf Hf O Hf O O Hf O O O O O O O O O Hf Hf Hf Hf Hf Hf Hf O Hf O O O O O Hf Hf Hf Hf O O O Hf O O O Hf O O O Hf O O O O O Hf Hf O O O O Hf O Hf O O O O O Ga O O O Ga Ga O O O O Ga Pr Ga Ga Pr O O", "tags": "00101001100001000111111100000101000011100011011011010110011001000110111021122122111211212121211222121211122111121121221122221122221212211212122111111111111111111111", "positions_angstrom": [[4.132, 8.754, 6.023], [2.688, 8.373, 5.322], [10.065, 9.3, 12.58], [7.721, 10.191, 6.385], [8.672, 8.455, 12.28], [3.812, 10.216, 6.631], [1.936, 1.716, 6.142], [4.648, 10.292, 9.858], [1.635, 6.072, 12.998], [5.612, 3.394, 6.735], [0.353, 2.418, 8.232], [10.269, 0.332, 6.738], [8.254, 7.881, 8.559], [9.572, 2.64, 10.413], [8.756, 3.938, 7.994], [3.432, 5.638, 8.442], [9.342, 2.672, 8.825], [2.39, 0.782, 10.853], [3.211, 3.889, 14.652], [6.824, 2.93, 10.881], [4.426, 8.92, 10.749], [5.483, 5.065, 10.372], [8.638, 2.136, 12.702], [1.538, 6.311, 10.232], [0.407, 1.832, 6.693], [3.043, 1.366, 8.411], [9.001, 9.326, 8.542], [4.945, 4.82, 6.312], [0.233, 7.231, 5.643], [0.731, 8.301, 11.959], [9.237, 6.753, 6.082], [3.292, 8.068, 9.94], [8.638, 3.799, 6.367], [2.546, 6.866, 9.067], [3.883, 5.871, 6.887], [1.753, 7.31, 6.169], [0.886, 6.69, 11.687], [7.084, 2.481, 12.43], [6.141, 1.199, 12.818], [9.83, 2.774, 5.866], [2.514, 5.866, 5.991], [5.71, 3.415, 8.34], [1.834, 0.044, 13.439], [2.13, 1.219, 12.41], [7.04, 8.724, 6.165], [4.646, 5.791, 12.733], [0.86, 2.271, 12.373], [8.46, 1.379, 8.347], [5.587, 3.49, 9.955], [9.989, 0.171, 11.682], [4.424, 7.41, 6.911], [8.481, 7.037, 11.55], [5.634, 8.903, 5.361], [5.601, 6.188, 11.54], [9.912, 1.797, 11.763], [9.16, 6.843, 7.704], [8.917, 5.226, 5.654], [3.638, 1.101, 9.868], [8.037, 7.269, 10.014], [3.354, 1.25, 6.843], [6.888, 8.104, 7.687], [9.83, 6.146, 11.617], [7.098, 3.296, 6.07], [4.581, 2.198, 6.331], [8.854, 0.055, 7.497], [3.634, 1.72, 12.858], [4.59, 0.21, 14.708], [1.863, 7.658, 7.788], [7.182, 6.181, 12.206], [5.517, 7.719, 10.983], [4.688, 0.482, 13.123], [8.114, 7.74, 5.419], [9.107, 1.558, 23.624], [6.77, 1.576, 18.283], [7.876, 6.787, 18.076], [6.298, 1.556, 23.674], [9.108, 5.06, 23.622], [0.003, 8.545, 19.72], [1.368, 3.307, 21.863], [3.863, 8.557, 23.625], [7.978, 8.523, 20.01], [6.22, 8.469, 16.136], [1.44, 8.638, 18.211], [10.402, 10.305, 23.251], [6.19, 5.389, 15.52], [4.061, 3.308, 19.428], [3.858, 1.563, 23.62], [7.957, 5.058, 20.018], [7.735, 1.558, 22.151], [7.993, 1.563, 19.984], [3.899, 6.806, 21.665], [6.612, 1.357, 16.196], [9.114, 8.559, 23.625], [2.806, 3.247, 17.715], [10.492, 1.527, 19.852], [3.855, 5.061, 23.626], [6.297, 5.056, 23.676], [3.893, 3.314, 21.665], [6.728, 5.039, 18.396], [5.152, 6.807, 23.251], [6.714, 8.523, 18.322], [2.486, 5.058, 22.149], [9.397, 3.295, 19.562], [9.347, 6.853, 19.517], [4.026, 6.79, 19.53], [6.618, 3.308, 21.862], [10.405, 6.807, 23.247], [5.484, 3.39, 17.785], [0.174, 10.364, 17.99], [0.136, 6.86, 17.796], [7.965, 3.341, 18.08], [9.144, 3.306, 21.668], [1.342, 5.145, 18.236], [1.37, 1.496, 18.315], [7.735, 5.058, 22.151], [4.087, 10.302, 19.531], [9.147, 10.306, 21.667], [1.048, 5.058, 23.672], [7.885, 10.248, 18.123], [9.353, 10.299, 19.55], [1.048, 1.556, 23.678], [6.304, 8.559, 23.677], [6.621, 10.306, 21.859], [5.147, 3.308, 23.249], [5.247, 5.026, 19.765], [3.549, 6.824, 15.191], [6.623, 6.809, 21.864], [5.155, 10.306, 23.249], [1.371, 10.308, 21.863], [3.898, 10.304, 21.668], [10.455, 5.139, 19.736], [9.148, 6.809, 21.665], [0.321, 3.276, 18.106], [2.49, 8.559, 22.151], [2.484, 1.558, 22.152], [2.726, 1.642, 19.948], [2.714, 4.975, 19.901], [1.374, 6.809, 21.857], [2.707, 10.333, 18.108], [10.398, 3.306, 23.251], [2.748, 8.572, 19.996], [7.739, 8.558, 22.152], [1.054, 8.556, 23.674], [5.249, 8.509, 19.694], [2.633, 6.847, 18.092], [1.372, 1.537, 16.028], [5.348, 6.671, 17.854], [7.408, 5.352, 14.104], [4.365, 2.488, 10.321], [1.152, 4.916, 16.175], [5.244, 1.597, 19.646], [5.148, 6.915, 15.985], [3.229, 5.617, 13.876], [6.757, 3.674, 13.507], [8.969, 6.033, 14.473], [5.391, 10.279, 17.881], [10.133, 9.458, 14.193], [1.95, 3.307, 15.888], [5.293, 3.083, 15.386], [1.098, 10.355, 15.11], [5.733, 10.232, 16.015], [0.323, 6.92, 15.25], [1.403, 8.873, 16.148], [4.381, 9.629, 12.252]]}, "structure_after_r2SCAN": {"cell_angstrom": [10.5, 10.5, 29.0], "elements": "Si O Si O O O O O O Si O O Si O O O Si O O O Si O O O Si O O O O O Si O Si Si Si Si Si Si O O O O O Si Si O O O Si O O Si O Si Si O O Si O Si O O O O Si O O O O O Si O O Hf O O O O O O O O Hf Hf O Hf O O Hf O O O O O O O O O Hf Hf Hf Hf Hf Hf Hf O Hf O O O O O Hf Hf Hf Hf O O O Hf O O O Hf O O O Hf O O O O O Hf Hf O O O O Hf O Hf O O O O O Ga O O O Ga Ga O O O O Ga Pr Ga Ga Pr O O", "tags": "00101001100001000111111100000101000011100011011011010110011001000110111021122122111211212121211222121211122111121121221122221122221212211212122111111111111111111111", "positions_angstrom": [[4.132, 8.754, 6.023], [2.688, 8.373, 5.322], [9.917, 9.288, 12.432], [7.721, 10.191, 6.385], [8.527, 8.44, 12.17], [3.812, 10.216, 6.631], [1.936, 1.716, 6.142], [4.628, 10.287, 9.838], [1.461, 6.065, 12.902], [5.612, 3.394, 6.735], [0.353, 2.418, 8.232], [10.269, 0.332, 6.738], [8.254, 7.881, 8.559], [9.532, 2.678, 10.409], [8.756, 3.938, 7.994], [3.432, 5.638, 8.442], [9.342, 2.672, 8.825], [2.321, 0.756, 10.78], [3.002, 3.838, 14.439], [6.795, 2.898, 10.844], [4.398, 8.912, 10.713], [5.433, 5.042, 10.32], [8.559, 2.09, 12.68], [1.483, 6.29, 10.167], [0.407, 1.832, 6.693], [3.043, 1.366, 8.411], [9.001, 9.326, 8.542], [4.945, 4.82, 6.312], [0.233, 7.231, 5.643], [0.577, 8.287, 11.81], [9.237, 6.753, 6.082], [3.243, 8.07, 9.939], [8.638, 3.799, 6.367], [2.546, 6.866, 9.067], [3.883, 5.871, 6.887], [1.753, 7.31, 6.169], [0.753, 6.676, 11.574], [7.01, 2.434, 12.391], [6.05, 1.158, 12.746], [9.83, 2.774, 5.866], [2.514, 5.866, 5.991], [5.71, 3.415, 8.34], [1.756, -0.033, 13.319], [2.04, 1.174, 12.334], [7.04, 8.724, 6.165], [4.514, 5.798, 12.622], [0.775, 2.223, 12.344], [8.46, 1.379, 8.347], [5.554, 3.47, 9.941], [9.87, 0.16, 11.535], [4.424, 7.41, 6.911], [8.364, 6.989, 11.504], [5.634, 8.903, 5.361], [5.518, 6.178, 11.466], [9.828, 1.776, 11.726], [9.16, 6.843, 7.704], [8.917, 5.226, 5.654], [3.612, 1.092, 9.863], [7.949, 7.22, 9.963], [3.354, 1.25, 6.843], [6.888, 8.104, 7.687], [9.716, 6.105, 11.515], [7.098, 3.296, 6.07], [4.581, 2.198, 6.331], [8.854, 0.055, 7.497], [3.541, 1.703, 12.756], [4.404, 0.241, 14.612], [1.863, 7.658, 7.788], [7.069, 6.142, 12.146], [5.482, 7.709, 10.908], [4.584, 0.464, 13.041], [8.114, 7.74, 5.419], [8.776, 1.528, 23.342], [6.482, 1.556, 18.039], [7.586, 6.753, 17.801], [5.967, 1.525, 23.392], [8.777, 5.03, 23.339], [-0.308, 8.512, 19.463], [1.037, 3.276, 21.58], [3.532, 8.526, 23.343], [7.672, 8.487, 19.737], [6.056, 8.425, 15.874], [1.159, 8.607, 17.99], [10.071, 10.274, 22.968], [5.988, 5.331, 15.422], [3.758, 3.272, 19.168], [3.527, 1.532, 23.338], [7.643, 5.03, 19.728], [7.404, 1.527, 21.869], [7.689, 1.538, 19.709], [3.568, 6.776, 21.383], [6.451, 1.337, 15.966], [8.783, 8.528, 23.342], [2.508, 3.212, 17.467], [10.179, 1.501, 19.58], [3.524, 5.03, 23.343], [5.966, 5.026, 23.393], [3.562, 3.283, 21.383], [6.429, 5.011, 18.095], [4.821, 6.777, 22.969], [6.421, 8.485, 18.093], [2.156, 5.028, 21.867], [9.088, 3.274, 19.287], [9.042, 6.817, 19.241], [3.727, 6.762, 19.264], [6.287, 3.277, 21.579], [10.074, 6.777, 22.964], [5.182, 3.332, 17.516], [-0.115, 10.328, 17.72], [-0.144, 6.828, 17.528], [7.668, 3.316, 17.804], [8.813, 3.276, 21.385], [1.047, 5.109, 17.991], [1.068, 1.47, 18.062], [7.404, 5.027, 21.868], [3.795, 10.276, 19.268], [8.816, 10.275, 21.385], [0.717, 5.027, 23.39], [7.597, 10.21, 17.856], [9.056, 10.268, 19.274], [0.717, 1.526, 23.396], [5.973, 8.528, 23.394], [6.29, 10.276, 21.577], [4.816, 3.277, 22.966], [4.939, 4.993, 19.464], [3.341, 6.807, 14.993], [6.292, 6.778, 21.582], [4.824, 10.275, 22.967], [1.04, 10.277, 21.58], [3.567, 10.274, 21.386], [10.151, 5.11, 19.474], [8.817, 6.778, 21.382], [0.01, 3.255, 17.835], [2.159, 8.528, 21.869], [2.153, 1.527, 21.869], [2.413, 1.625, 19.683], [2.403, 4.936, 19.631], [1.043, 6.779, 21.575], [2.416, 10.319, 17.86], [10.067, 3.276, 22.969], [2.441, 8.542, 19.719], [7.408, 8.527, 21.87], [0.724, 8.525, 23.392], [4.942, 8.484, 19.456], [2.343, 6.805, 17.832], [1.123, 1.517, 15.799], [5.064, 6.694, 17.617], [7.253, 5.309, 14.05], [4.33, 2.48, 10.315], [0.925, 4.881, 15.92], [4.937, 1.564, 19.386], [4.943, 6.911, 15.757], [3.059, 5.566, 13.713], [6.634, 3.629, 13.441], [8.769, 6.086, 14.316], [5.118, 10.236, 17.628], [9.969, 9.477, 14.029], [1.712, 3.273, 15.652], [5.073, 3.032, 15.176], [0.921, 10.325, 14.951], [5.631, 10.199, 15.81], [0.195, 6.9, 15.062], [1.218, 8.83, 15.944], [4.313, 9.587, 12.212]]}, "notes_on_the_results": {"known_limit": "Where our DFT code holds a lanthanide's 4f shell in the core, it uses pslibrary's PAW files with an added f projector. That projector was set by agreement with VASP, so a repeat in VASP isn't wholly independent. "}, "run_times": ["melt and quench of 2 cells with the learned potential PET-MAD, 64 runs (164 atoms): 2,189 to 5,315 s each on 4 vCPUs (AMD EPYC, Intel Xeon).", "r²SCAN relaxation in our DFT code, 127 runs (164 atoms): 112 to 1,288 s each on 16 vCPUs (AMD EPYC, Intel Xeon).", "HSE06 single point in our DFT code, 4 runs (164 atoms): 423 to 804 s each on 16 vCPUs (AMD EPYC, Intel Xeon).", "r²SCAN relaxation in our DFT code (164 atoms): 599 s on 16 vCPUs (AMD EPYC)."]}